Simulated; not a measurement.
{"formula": "C17H17N3O4", "space_group": "P1", "property": "relaxed structure and formation energy", "method": {"name": "r²SCAN+rVV10", "program": "dft", "known_error": "On molecular and organic crystals with hydrogen in our tests, none with a Hubbard U, it put 14 formation energies 0.1 eV per atom below their measured enthalpies, and made volumes 5% too small, on average. Its competing phases and elements may have used any of our builds. Put on one zero, their energies agreed within 0.13 meV per atom in nine of ten, but about one magnetic run in fifty ended in another state."}, "notes": ["The hull is built from a list of measured and predicted phases of these elements, in the same method. Most of those were relaxed by a learned potential and then loosely by DFT, which in a few left the potential's cell as it was.", "The formation energy leaves out zero-point energy, which matters with so much hydrogen, and in our tests those of compounds rich in N–H bonds lay 0.06 to 0.19 eV per atom below their measured enthalpies.", "The cohesive energy is relative to free atoms, and not to free molecules.", "An organic compound can lie far above the hull and still keep, since its bonds change only over high barriers.", "The groups are judged by their atoms' distances, and leave out bonds to metals.", "A label such as C1 counts that element's sites, in the structure's order.", "The formation energy is relative to graphite, H₂ molecules, O₂ molecules and N₂ molecules.", "Our list of phases has no other structure of this formula, so none was compared.", "In a crystal of molecules, the gap in r²SCAN+rVV10 was typically 35 to 45% narrower than by G₀W₀ in our tests."], "values": {"formation_energy_eV_per_atom": -0.258, "energy_above_hull_meV_per_atom": 166, "cohesive_energy_eV_per_atom": 5.05, "band_gap_eV": 3.07, "gap_is_direct": false, "least_direct_gap_eV": 3.16, "density_g_per_cm3": 1.52, "volume_Å3_per_atom": 8.72, "magnetic_order": "none", "covalent_groups_of_non_metals_per_formula_unit": {"C12H14N": 1, "C5H3N2O4": 1}, "dimensions_of_bonding": 0, "is_polar": true, "nearest_neighbours_Å": {"H–N": 1.02, "H–O": 1.04, "C–H": 1.08, "C–O": 1.23, "N–N": 1.32, "C–N": 1.35, "C–C": 1.37}, "neighbours": {"C1, C6, C7, C11, C13, C14, C16 and C17": "1 H at 1.08 to 1.09 Å and 2 C at 1.37 to 1.42 Å (C–C–C 104 to 121°)", "C2 and C9": "1 N at 1.35 to 1.36 Å and 2 C at 1.39 to 1.48 Å", "C3": "1 H at 1.09 Å, 1 N at 1.50 Å and 2 C at 1.51 and 1.52 Å", "C4, C8 and C10": "3 C at 1.38 to 1.51 Å", "C5": "3 H at 1.09 Å and 1 C at 1.52 Å", "C12 and C15": "2 O at 1.23 to 1.31 Å (124 to 126° apart) and 1 C at 1.47 to 1.48 Å", "H1, H2, H5, H6, H7, H9, H10, H11, H13, H14, H16 and H17": "1 C at 1.08 to 1.09 Å", "H3, H8 and H15": "1 N at 1.02 to 1.04 Å, facing 1 O at 1.79 to 1.93 Å (N–H···O 140 to 167°)", "H4": "1 N at 1.04 Å, facing 1 N at 1.92 Å (N–H···N 164°)", "H12": "1 O at 1.04 Å, facing 1 O at 1.46 Å (O–H···O 171°)", "O1": "1 H at 1.04 Å and 1 C at 1.31 Å", "O2, O3 and O4": "1 C at 1.23 to 1.27 Å", "N1": "1 N at 1.32 Å and 1 C at 1.35 Å (N–N–C 105°)", "N2": "3 H (1 at 1.03 and 2 at 1.04 Å) and 1 C at 1.50 Å", "N3": "1 H at 1.02 Å, 1 N at 1.32 Å and 1 C at 1.36 Å (N–N–C 113°)"}, "lowest_mixture_of_other_formulas": [{"formula": "NH3·H2O", "space_group": "Pbca", "share_of_atoms": 0.512, "formation_energy_eV_per_atom": -0.675}, {"formula": "C", "share_of_atoms": 0.415}, {"formula": "H2O", "space_group": "R-3", "share_of_atoms": 0.073, "formation_energy_eV_per_atom": -1.067, "structure_is_from": "the Materials Project"}], "energy_above_that_mixture_meV_per_atom": 166}, "measured": ["Measured at 100 K: a = 6.634 Å, b = 7.644 Å, c = 8.700 Å, α = 113.50°, β = 102.07° and γ = 102.53° (Ugono et al., Crystal Growth & Design, 2009; COD 4509798). The relaxed volume is 4.1% smaller. In the measured cell, the relaxed fractional coordinates put every atom but H within 0.14 Å of its measured place, and every H within 0.31 Å. A measured place of H is often rough, above all where it was found with X-rays, which hardly see H and put it too near the atom that it is bonded to.", "Measured: volume 9.09 Å³/atom (100 K, diffraction)."], "structure": {"cell": {"a": 6.607, "b": 7.234, "c": 8.837, "alpha": 113.17, "beta": 102.7, "gamma": 102.11}, "sites": [["C", "1a", 0, 0, 0], ["C", "1a", -0.0035, 0.6128, 0.21], ["C", "1a", 0.1625, 0.3839, 0.6761], ["C", "1a", 0.1888, 0.2319, 0.3684], ["C", "1a", 0.214, 0.6157, 0.8046], ["C", "1a", 0.2231, 0.0994, 0.0756], ["C", "1a", 0.2229, 0.6624, 0.261], ["C", "1a", 0.2929, 0.3561, 0.553], ["C", "1a", 0.2975, 0.8071, 0.4392], ["C", "1a", 0.322, 0.2191, 0.2591], ["C", "1a", 0.5166, 0.4609, 0.6213], ["C", "1a", 0.5235, 0.9276, 0.5612], ["C", "1a", 0.5499, 0.3304, 0.3353], ["C", "1a", 0.6453, 0.4498, 0.513], ["C", "1a", 0.817, 0.4702, 0.0414], ["C", "1a", 0.8681, 0.0124, 0.1065], ["C", "1a", 0.9599, 0.1222, 0.2855], ["H", "1a", -0.0129, 0.3133, 0.6033], ["H", "1a", 0.102, 0.6298, 0.8791], ["H", "1a", 0.1029, 0.2796, 0.8533], ["H", "1a", 0.1691, 0.1044, 0.6933], ["H", "1a", 0.1992, 0.7101, 0.7348], ["H", "1a", 0.3293, 0.0899, -0.0032], ["H", "1a", 0.3206, 0.6031, 0.1823], ["H", "1a", 0.3673, 0.3256, 0.8602], ["H", "1a", 0.3815, 0.6817, 0.8965], ["H", "1a", 0.596, 0.5548, 0.7617], ["H", "1a", 0.6461, 0.322, 0.2498], ["H", "1a", 0.681, 0.1619, 0.7968], ["H", "1a", 0.6918, 0.9331, 0.0469], ["H", "1a", 0.8194, 0.5398, 0.5706], ["H", "1a", 0.8026, 0.7394, 0.3634], ["H", "1a", 0.8531, 0.1218, 0.3623], ["H", "1a", 0.9242, 0.9124, 0.8588], ["O", "1a", 0.5313, 0.0396, 0.7221], ["O", "1a", 0.6266, 0.4738, 0.0339], ["O", "1a", 0.6861, 0.9275, 0.5155], ["O", "1a", 0.871, 0.3526, 0.9173], ["N", "1a", 0.1284, 0.8436, 0.4942], ["N", "1a", 0.2042, 0.2638, 0.7784], ["N", "1a", 0.9507, 0.7256, 0.3543]], "relaxed_in": "r²SCAN+rVV10", "before_relaxation": {"source": "a measured one from the Crystallography Open Database", "space_group": "P1", "cell": {"a": 6.634, "b": 7.644, "c": 8.7, "alpha": 113.5, "beta": 102.07, "gamma": 102.53}, "sites": [["C", "1a", 0, 0, 0], ["C", "1a", 0.0005, 0.6338, 0.2321], ["C", "1a", 0.1637, 0.3974, 0.6874], ["C", "1a", 0.1885, 0.2387, 0.3728], ["C", "1a", 0.2137, 0.6186, 0.8137], ["C", "1a", 0.2201, 0.0998, 0.0744], ["C", "1a", 0.2254, 0.6813, 0.2848], ["C", "1a", 0.2926, 0.3665, 0.5595], ["C", "1a", 0.2994, 0.8335, 0.4621], ["C", "1a", 0.3188, 0.2217, 0.2594], ["C", "1a", 0.5146, 0.4699, 0.6263], ["C", "1a", 0.5243, 0.9529, 0.5828], ["C", "1a", 0.5457, 0.332, 0.3349], ["C", "1a", 0.6409, 0.4535, 0.5128], ["C", "1a", 0.8216, 0.4898, 0.0627], ["C", "1a", 0.8702, 0.0139, 0.1107], ["C", "1a", 0.9606, 0.1281, 0.2919], ["H", "1a", 0.0044, 0.3385, 0.6162], ["H", "1a", 0.1111, 0.6306, 0.8806], ["H", "1a", 0.1128, 0.2897, 0.8561], ["H", "1a", 0.1901, 0.1579, 0.7199], ["H", "1a", 0.1987, 0.6938, 0.7458], ["H", "1a", 0.3085, 0.087, 0.0001], ["H", "1a", 0.3106, 0.6241, 0.2166], ["H", "1a", 0.3474, 0.351, 0.8713], ["H", "1a", 0.3636, 0.6744, 0.8964], ["H", "1a", 0.5834, 0.5535, 0.7506], ["H", "1a", 0.633, 0.3209, 0.2599], ["H", "1a", 0.6404, 0.1798, 0.7889], ["H", "1a", 0.7172, 0.9428, 0.0591], ["H", "1a", 0.7932, 0.5276, 0.5609], ["H", "1a", 0.8216, 0.7527, 0.3733], ["H", "1a", 0.87, 0.1333, 0.3639], ["H", "1a", 0.9348, 0.9218, 0.8747], ["O", "1a", 0.5335, 0.0726, 0.7446], ["O", "1a", 0.6343, 0.4978, 0.0496], ["O", "1a", 0.6856, 0.9429, 0.5357], ["O", "1a", 0.8768, 0.3658, 0.9448], ["N", "1a", 0.1317, 0.8765, 0.5141], ["N", "1a", 0.2078, 0.2882, 0.7942], ["N", "1a", 0.9551, 0.7549, 0.3742]]}}, "notes_on_the_results": {"notes": ["DFT reaches this structure both by itself and after a learned potential has taken the relaxation's first steps. No distortion of lower symmetry was looked for, except any that an order of spins or orbitals brings, so the crystal may be unstable against one.", "The strongest bonds, judged by their lengths, form separate C₁₂H₁₄N and C₅H₃O₄N₂ groups, and the shortest contact between those is H–O at 1.46 Å. That joins two of one kind of part, and not parts of different kinds. Between atoms other than H it is O–O at 2.50 Å.", "No moments survive from a start with parallel spins.", "The band gap is indirect, from Γ to the zone-boundary point k = (0, 0.5, −0.5). The least direct gap lies at Γ. Here k is in the reciprocal axes of the conventional cell."]}, "run_times": {"relaxation_and_ground_state": ["The learned potential PET-MAD, first guess at the structure, which DFT may not use (41 atoms): 34 s on 4 vCPUs (AMD EPYC).", "r²SCAN+rVV10 single point, 2 runs (41 atoms, 36 k-points, spin-polarised): 19 to 20 s each on 16 vCPUs (AMD EPYC).", "r²SCAN+rVV10 relaxation, 4 runs (41 atoms): from 12 s (36 k-points, 2 steps) to 38 s (36 k-points, 14 steps) on 16 vCPUs (AMD EPYC), summing to 95 s.", "r²SCAN+rVV10 single point with band energies, 2 runs (41 atoms, 36 k-points): 14 s (bands at 30 k-points) and 25 s (bands at 145 k-points) on 16 vCPUs (AMD EPYC).", "Together these used 48 vCPU-minutes."]}}